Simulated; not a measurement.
{"formula": "AgAuO2", "space_group": "P2_1/c", "property": "relaxed structure and formation energy", "method": {"name": "r²SCAN", "program": "our DFT code", "known_error": "On oxides and halides in our tests, it missed measured formation enthalpies by 0.07 eV per atom and volumes by 1% on average. Its competing phases and elements may have used any of our builds. Put on one zero, their energies agreed within 0.13 meV per atom in nine of ten, but about one magnetic run in fifty ended in another state."}, "notes": ["A learned potential took the relaxation's first steps, and DFT finished it. No distortion of lower symmetry was looked for, except any that an order of spins or orbitals brings, so the crystal may be unstable against one.", "The values with spin–orbit coupling rest on a further run, with no atom moved. All the others leave it out. In our tests on six compounds, our DFT code and VASP differed by 0.01 eV per atom on average in the coupling's effect on the formation energy.", "The hull is built from a list of measured and predicted phases of these elements, in the same method. Most of those were relaxed by a learned potential and then loosely by DFT, which in a few left the potential's cell as it was.", "In our tests the cohesive energies of 22 transition metals missed by 0.4 eV per atom on average, and a compound carries its elements' errors in proportion.", "The formation energy is relative to fcc Ag, fcc Au and O₂ molecules.", "The relaxed crystal is itself among the listed phases, one from the Materials Project.", "r²SCAN puts Cu's and Ag's filled d levels too high, so such a compound's gap is typically 0.8 to 1.5 eV too narrow, and can close."], "values": {"formation_energy_eV_per_atom": -0.224, "energy_above_hull_meV_per_atom": 0, "cohesive_energy_eV_per_atom": 3.22, "band_gap_eV": 0.8, "gap_is_direct": false, "least_direct_gap_eV": 1.1, "density_g_per_cm3": 9.67, "volume_Å3_per_atom": 14.46, "magnetic_order": "none", "formation_energy_with_spin_orbit_eV_per_atom": -0.245, "band_gap_with_spin_orbit_eV": 0.83, "least_direct_gap_with_spin_orbit_eV": 1.12, "dimensions_of_bonding": 3, "is_polar": false, "nearest_neighbours_Å": {"Au–O": 2.01, "Ag–O": 2.15}, "neighbours": {"Ag": "4 O (2 at 2.15 and 2 at 2.69 Å, the nearest two 180° apart) [AgO₄, flat, with angles of 69, 111 and 180°]", "Au": "4 O at 2.01 Å [AuO₄ square, angles 87 to 93°]", "O": "2 Au at 2.01 Å and 2 Ag at 2.15 and 2.69 Å"}, "shortest_distances_of_other_pairs_Å": {"Ag–Ag": 3.35, "Au–Au": 3.35, "Ag–Au": 3.41}, "lowest_mixture_of_other_formulas": [{"formula": "AgAu2O4", "space_group": "I4_1/a", "share_of_atoms": 0.778, "formation_energy_eV_per_atom": -0.193, "structure_is_from": "OQMD"}, {"formula": "Ag2O", "space_group": "Pn-3m", "share_of_atoms": 0.167, "formation_energy_eV_per_atom": -0.148, "structure_is_from": "the Materials Project"}, {"formula": "AgAu", "space_group": "P4/mmm", "share_of_atoms": 0.056, "formation_energy_eV_per_atom": -0.079, "structure_is_by_analogy": true}], "energy_above_that_mixture_meV_per_atom": -45}, "structure": {"cell": {"a": 5.663, "b": 3.852, "c": 5.478, "beta": 104.6}, "sites": [["Ag", "2a", 0, 0, 0], ["Au", "2d", 0.5, 0, 0.5], ["O", "4e", 0.3021, 0.2062, 0.7202]], "relaxed_in": "r²SCAN", "before_relaxation": {"source": "a calculated one from the Materials Project", "space_group": "P2_1/c", "cell": {"a": 5.612, "b": 3.879, "c": 5.479, "beta": 104.01}, "sites": [["Ag", "2a", 0, 0, 0], ["Au", "2d", 0.5, 0, 0.5], ["O", "4e", 0.2998, 0.2057, 0.7225]]}}, "notes_on_the_results": {"notes": ["Through its 4 O, Ag shares edges with 2 Au, and corners with 4 Ag (Ag–O–Ag 87°) and 4 Au. Through its 4 O, Au shares edges with 2 Ag, and corners with 4 Ag and 4 Au (Au–O–Au 113°).", "Only estimates put some other structures of this formula higher, so one may still be lower. They rest partly on a stored DFT result in VASP's r²SCAN, shifted by a fit to the scale of our DFT code's r²SCAN, and partly on a structure that a learned potential relaxed, and DFT didn't. The nearest are in space groups Pmna and Pmmm, and are estimated to lie about 15 and 45 meV per atom higher.", "No lower state came from starting with parallel or opposed spins.", "The band gap is indirect, from Γ to a point near k = (0.34, 0.01, −0.35). The least direct gap lies at a point near k = (0.31, 0, −0.28). Here k is in the reciprocal axes of the conventional cell."]}, "run_times": {"relaxation_and_ground_state": ["Our DFT code, r²SCAN single point, 6 runs (8 atoms): from 4 s (120 k-points) to 20 s (336 k-points) on 4 vCPUs, summing to 54 s.", "Our DFT code, r²SCAN relaxation (8 atoms, 160 k-points, 7 steps): 16 s on 4 vCPUs (Intel Xeon 6975P-C).", "Our DFT code, r²SCAN single point with band energies, 2 runs (8 atoms, 210 k-points): 6 s (bands at 41 k-points) and 14 s (bands at 304 k-points) on 4 vCPUs.", "Our DFT code, r²SCAN single point with band energies (8 atoms, 210 k-points, bands at 15 k-points): 4 s on 16 vCPUs (AMD EPYC).", "Our DFT code, r²SCAN+SOC single point with band energies (8 atoms, 120 k-points, bands at 15 k-points): 27 s on 4 vCPUs (Intel Xeon Platinum 8488C).", "Together these used 8.9 vCPU-minutes."]}}